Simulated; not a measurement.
{"material": "amorphous B₀.₇La₀.₃O₁.₀₉N₀.₂₇ on GaN", "family": "amorphous insulators on GaN and silicon carbide", "design": {"channel": "GaN", "host": "B", "guest": "La", "share": 0.3, "nitrogen": 0.2}, "what": "one periodic stack of amorphous B₀.₇La₀.₃O₁.₀₉N₀.₂₇ and GaN(0001), with two interfaces", "formula": "Ga120La16B38H18N136O66", "method": "Quenched from the melt with the learned potential PET-MAD, and partly relaxed in r²SCAN with the channel's inner planes held. The barriers use this stack's line-up, HSE06 edges for the channel, and dielectric-dependent PBE0 edges for the vibrating glass. The channel is two mirrored halves, whose backs are capped with hydrogen and face each other across a gap.", "check_against_measurements": {"summary": "Barriers for holes were compared with 18 photoemission values from three groups, mostly of simple oxides on GaN. A change of insulator within one group's values was 0.63 eV off, against 1.03 eV for predicting no change, but among the metal oxides alone it was hardly better than predicting no change. Barriers for electrons failed the same check (1.6 eV off, no better than no change), and oxynitrides, the interface's own dipole and the other properties are unchecked.", "properties": {"barrier for holes": {"bar": "missed, with an error in a change of 0.63 eV, where 0.5 was allowed and predicting no change gives 1.03", "least_change_taken_as_resolved": "0.65 eV"}}, "failed": {"barrier for electrons": "an error in a change of 1.63 eV, against a bar of 0.50 and 1.60 for predicting no change"}}, "caveats": ["The hybrid's gaps of these glasses can miss those of real films by about 2 eV either way. Silica's is 9.9 eV against a measured 8.9 (Afanas'ev and Stesmans, 2000), and MgO's barriers on GaN are 2.3 eV for holes and 0.1 for electrons, against a measured 1.2 and 2.8 (Supardan and colleagues, 2019)."], "caution": "Some of these results are doubtful; see the notes after them.", "quench_ps": 13.8, "barriers_ev": {"electrons": 3.085, "holes": 0.113}, "r2scan_gap_at_one_k_point_ev": 0.695, "largest_force_left_ev_angstrom": 0.224, "structure_from_learned_potential": {"lattice_angstrom": [[9.567, 5.524, 0.0], [-9.567, 5.524, 0.0], [0.0, 0.0, 46.955]], "sites_fractional": [["Ga", 0.0027, 0.4967, 0.5948], ["Ga", 0.1633, 0.8313, 0.5992], ["Ga", 0.0021, 0.0032, 0.5983], ["Ga", 0.1644, 0.3366, 0.5958], ["Ga", 0.3335, 0.6632, 0.597], ["Ga", 0.329, 0.1644, 0.5956], ["Ga", 0.4865, 0.4944, 0.5997], ["Ga", 0.6669, 0.8361, 0.5984], ["Ga", 0.4983, 0.0002, 0.59], ["Ga", 0.6662, 0.3367, 0.5985], ["Ga", 0.8401, 0.6698, 0.5978], ["Ga", 0.831, 0.1636, 0.5983], ["N", 0.1688, 0.6694, 0.5844], ["N", 0.33, 0.9966, 0.5832], ["N", 0.165, 0.1682, 0.5832], ["N", 0.3308, 0.5002, 0.5815], ["N", 0.5014, 0.8343, 0.5835], ["N", 0.4972, 0.3331, 0.5848], ["N", 0.6641, 0.6642, 0.5876], ["N", 0.8344, 0.999, 0.5845], ["N", 0.6661, 0.1687, 0.5842], ["N", 0.8348, 0.5011, 0.5842], ["N", 0.0001, 0.8365, 0.5834], ["N", 0.9925, 0.3257, 0.5826], ["Ga", 0.1675, 0.6679, 0.5423], ["Ga", 0.3309, 0.9991, 0.5411], ["Ga", 0.1657, 0.1667, 0.5419], ["Ga", 0.3333, 0.4997, 0.5413], ["Ga", 0.5002, 0.8316, 0.5413], ["Ga", 0.4997, 0.3339, 0.5426], ["Ga", 0.6661, 0.6658, 0.5434], ["Ga", 0.8343, 0.0001, 0.5425], ["Ga", 0.6689, 0.1691, 0.5416], ["Ga", 0.8335, 0.5005, 0.5422], ["Ga", 0.0, 0.8341, 0.5422], ["Ga", 0.9993, 0.3319, 0.5415], ["N", 0.0, 0.5, 0.5286], ["N", 0.1667, 0.8333, 0.5286], ["N", 0.0, 0.0, 0.5286], ["N", 0.1667, 0.3333, 0.5286], ["N", 0.3333, 0.6667, 0.5286], ["N", 0.3333, 0.1667, 0.5286], ["N", 0.5, 0.5, 0.5286], ["N", 0.6667, 0.8333, 0.5286], ["N", 0.5, 0.0, 0.5286], ["N", 0.6667, 0.3333, 0.5286], ["N", 0.8333, 0.6667, 0.5286], ["N", 0.8333, 0.1667, 0.5286], ["Ga", 0.0, 0.5, 0.4869], ["Ga", 0.1667, 0.8333, 0.4869], ["Ga", 0.0, 0.0, 0.4869], ["Ga", 0.1667, 0.3333, 0.4869], ["Ga", 0.3333, 0.6667, 0.4869], ["Ga", 0.3333, 0.1667, 0.4869], ["Ga", 0.5, 0.5, 0.4869], ["Ga", 0.6667, 0.8333, 0.4869], ["Ga", 0.5, 0.0, 0.4869], ["Ga", 0.6667, 0.3333, 0.4869], ["Ga", 0.8333, 0.6667, 0.4869], ["Ga", 0.8333, 0.1667, 0.4869], ["N", 0.1667, 0.6667, 0.4733], ["N", 0.3333, 1.0, 0.4733], ["N", 0.1667, 0.1667, 0.4733], ["N", 0.3333, 0.5, 0.4733], ["N", 0.5, 0.8333, 0.4733], ["N", 0.5, 0.3333, 0.4733], ["N", 0.6667, 0.6667, 0.4733], ["N", 0.8333, 1.0, 0.4733], ["N", 0.6667, 0.1667, 0.4733], ["N", 0.8333, 0.5, 0.4733], ["N", 0.0, 0.8333, 0.4733], ["N", 1.0, 0.3333, 0.4733], ["Ga", 0.1667, 0.6667, 0.4316], ["Ga", 0.3333, 1.0, 0.4316], ["Ga", 0.1667, 0.1667, 0.4316], ["Ga", 0.3333, 0.5, 0.4316], ["Ga", 0.5, 0.8333, 0.4316], ["Ga", 0.5, 0.3333, 0.4316], ["Ga", 0.6667, 0.6667, 0.4316], ["Ga", 0.8333, 1.0, 0.4316], ["Ga", 0.6667, 0.1667, 0.4316], ["Ga", 0.8333, 0.5, 0.4316], ["Ga", 0.0, 0.8333, 0.4316], ["Ga", 1.0, 0.3333, 0.4316], ["N", 0.0, 0.5, 0.418], ["N", 0.1667, 0.8333, 0.418], ["N", 0.0, 0.0, 0.418], ["N", 0.1667, 0.3333, 0.418], ["N", 0.3333, 0.6667, 0.418], ["N", 0.3333, 0.1667, 0.418], ["N", 0.5, 0.5, 0.418], ["N", 0.6667, 0.8333, 0.418], ["N", 0.5, 0.0, 0.418], ["N", 0.6667, 0.3333, 0.418], ["N", 0.8333, 0.6667, 0.418], ["N", 0.8333, 0.1667, 0.418], ["Ga", 0.0, 0.5, 0.3763], ["Ga", 0.1667, 0.8333, 0.3763], ["Ga", 0.0, 0.0, 0.3763], ["Ga", 0.1667, 0.3333, 0.3763], ["Ga", 0.3333, 0.6667, 0.3763], ["Ga", 0.3333, 0.1667, 0.3763], ["Ga", 0.5, 0.5, 0.3763], ["Ga", 0.6667, 0.8333, 0.3763], ["Ga", 0.5, 0.0, 0.3763], ["Ga", 0.6667, 0.3333, 0.3763], ["Ga", 0.8333, 0.6667, 0.3763], ["Ga", 0.8333, 0.1667, 0.3763], ["N", 0.1667, 0.6667, 0.3627], ["N", 0.3333, 1.0, 0.3627], ["N", 0.1667, 0.1667, 0.3627], ["N", 0.3333, 0.5, 0.3627], ["N", 0.5, 0.8333, 0.3627], ["N", 0.5, 0.3333, 0.3627], ["N", 0.6667, 0.6667, 0.3627], ["N", 0.8333, 1.0, 0.3627], ["N", 0.6667, 0.1667, 0.3627], ["N", 0.8333, 0.5, 0.3627], ["N", 0.0, 0.8333, 0.3627], ["N", 1.0, 0.3333, 0.3627], ["H", 0.3333, 1.0, 0.3409], ["H", 0.1667, 0.1667, 0.3409], ["H", 0.3333, 0.5, 0.3409], ["H", 0.5, 0.8333, 0.3409], ["H", 0.6667, 0.6667, 0.3409], ["H", 0.6667, 0.1667, 0.3409], ["H", 0.8333, 0.5, 0.3409], ["H", 0.0, 0.8333, 0.3409], ["H", 1.0, 0.3333, 0.3409], ["Ga", 0.9906, 0.488, 0.9995], ["Ga", 0.1583, 0.83, 0.0016], ["Ga", 0.9981, 0.0083, 0.0008], ["Ga", 0.1693, 0.3263, 0.9995], ["Ga", 0.3275, 0.6635, 0.0051], ["Ga", 0.3302, 0.1537, 0.9975], ["Ga", 0.4914, 0.4934, 0.9988], ["Ga", 0.6612, 0.8243, 0.0033], ["Ga", 0.4992, 0.996, 0.0042], ["Ga", 0.6639, 0.3397, 0.0013], ["Ga", 0.8352, 0.6651, 0.0014], ["Ga", 0.8273, 0.164, 0.0008], ["N", 0.1556, 0.6596, 0.0128], ["N", 0.3295, 0.9892, 0.0148], ["N", 0.1706, 0.1622, 0.0145], ["N", 0.3289, 0.4969, 0.0142], ["N", 0.497, 0.8288, 0.0166], ["N", 0.4913, 0.327, 0.0127], ["N", 0.6625, 0.6567, 0.0132], ["N", 0.8244, 0.9968, 0.0137], ["N", 0.6636, 0.1698, 0.0135], ["N", 0.8324, 0.4983, 0.016], ["N", 0.9955, 0.8382, 0.0139], ["N", 0.9994, 0.3254, 0.0125], ["Ga", 0.1641, 0.6657, 0.0556], ["Ga", 0.3324, 0.9995, 0.056], ["Ga", 0.1681, 0.1662, 0.0554], ["Ga", 0.3331, 0.4984, 0.0558], ["Ga", 0.5001, 0.8331, 0.0573], ["Ga", 0.4981, 0.332, 0.0547], ["Ga", 0.6659, 0.664, 0.0554], ["Ga", 0.8328, 1.0, 0.0558], ["Ga", 0.667, 0.1682, 0.0558], ["Ga", 0.8334, 0.4998, 0.0563], ["Ga", 0.9992, 0.8343, 0.0556], ["Ga", 0.0008, 0.3328, 0.055], ["N", 0.0, 0.5, 0.0689], ["N", 0.1667, 0.8333, 0.0689], ["N", 0.0, 0.0, 0.0689], ["N", 0.1667, 0.3333, 0.0689], ["N", 0.3333, 0.6667, 0.0689], ["N", 0.3333, 0.1667, 0.0689], ["N", 0.5, 0.5, 0.0689], ["N", 0.6667, 0.8333, 0.0689], ["N", 0.5, 0.0, 0.0689], ["N", 0.6667, 0.3333, 0.0689], ["N", 0.8333, 0.6667, 0.0689], ["N", 0.8333, 0.1667, 0.0689], ["Ga", 0.0, 0.5, 0.1106], ["Ga", 0.1667, 0.8333, 0.1106], ["Ga", 0.0, 0.0, 0.1106], ["Ga", 0.1667, 0.3333, 0.1106], ["Ga", 0.3333, 0.6667, 0.1106], ["Ga", 0.3333, 0.1667, 0.1106], ["Ga", 0.5, 0.5, 0.1106], ["Ga", 0.6667, 0.8333, 0.1106], ["Ga", 0.5, 0.0, 0.1106], ["Ga", 0.6667, 0.3333, 0.1106], ["Ga", 0.8333, 0.6667, 0.1106], ["Ga", 0.8333, 0.1667, 0.1106], ["N", 0.1667, 0.6667, 0.1243], ["N", 0.3333, 1.0, 0.1243], ["N", 0.1667, 0.1667, 0.1243], ["N", 0.3333, 0.5, 0.1243], ["N", 0.5, 0.8333, 0.1243], ["N", 0.5, 0.3333, 0.1243], ["N", 0.6667, 0.6667, 0.1243], ["N", 0.8333, 1.0, 0.1243], ["N", 0.6667, 0.1667, 0.1243], ["N", 0.8333, 0.5, 0.1243], ["N", 0.0, 0.8333, 0.1243], ["N", 1.0, 0.3333, 0.1243], ["Ga", 0.1667, 0.6667, 0.1659], ["Ga", 0.3333, 1.0, 0.1659], ["Ga", 0.1667, 0.1667, 0.1659], ["Ga", 0.3333, 0.5, 0.1659], ["Ga", 0.5, 0.8333, 0.1659], ["Ga", 0.5, 0.3333, 0.1659], ["Ga", 0.6667, 0.6667, 0.1659], ["Ga", 0.8333, 1.0, 0.1659], ["Ga", 0.6667, 0.1667, 0.1659], ["Ga", 0.8333, 0.5, 0.1659], ["Ga", 0.0, 0.8333, 0.1659], ["Ga", 1.0, 0.3333, 0.1659], ["N", 0.0, 0.5, 0.1796], ["N", 0.1667, 0.8333, 0.1796], ["N", 0.0, 0.0, 0.1796], ["N", 0.1667, 0.3333, 0.1796], ["N", 0.3333, 0.6667, 0.1796], ["N", 0.3333, 0.1667, 0.1796], ["N", 0.5, 0.5, 0.1796], ["N", 0.6667, 0.8333, 0.1796], ["N", 0.5, 0.0, 0.1796], ["N", 0.6667, 0.3333, 0.1796], ["N", 0.8333, 0.6667, 0.1796], ["N", 0.8333, 0.1667, 0.1796], ["Ga", 0.0, 0.5, 0.2212], ["Ga", 0.1667, 0.8333, 0.2212], ["Ga", 0.0, 0.0, 0.2212], ["Ga", 0.1667, 0.3333, 0.2212], ["Ga", 0.3333, 0.6667, 0.2212], ["Ga", 0.3333, 0.1667, 0.2212], ["Ga", 0.5, 0.5, 0.2212], ["Ga", 0.6667, 0.8333, 0.2212], ["Ga", 0.5, 0.0, 0.2212], ["Ga", 0.6667, 0.3333, 0.2212], ["Ga", 0.8333, 0.6667, 0.2212], ["Ga", 0.8333, 0.1667, 0.2212], ["N", 0.1667, 0.6667, 0.2349], ["N", 0.3333, 1.0, 0.2349], ["N", 0.1667, 0.1667, 0.2349], ["N", 0.3333, 0.5, 0.2349], ["N", 0.5, 0.8333, 0.2349], ["N", 0.5, 0.3333, 0.2349], ["N", 0.6667, 0.6667, 0.2349], ["N", 0.8333, 1.0, 0.2349], ["N", 0.6667, 0.1667, 0.2349], ["N", 0.8333, 0.5, 0.2349], ["N", 0.0, 0.8333, 0.2349], ["N", 1.0, 0.3333, 0.2349], ["H", 0.3333, 1.0, 0.2566], ["H", 0.1667, 0.1667, 0.2566], ["H", 0.3333, 0.5, 0.2566], ["H", 0.5, 0.8333, 0.2566], ["H", 0.6667, 0.6667, 0.2566], ["H", 0.6667, 0.1667, 0.2566], ["H", 0.8333, 0.5, 0.2566], ["H", 0.0, 0.8333, 0.2566], ["H", 1.0, 0.3333, 0.2566], ["O", 0.9888, 0.1021, 0.7957], ["O", 0.7186, 0.0703, 0.8694], ["N", 0.1934, 0.4507, 0.7714], ["O", 0.0458, 0.5548, 0.8404], ["B", 0.6122, 0.4985, 0.7122], ["O", 0.137, 0.8048, 0.7265], ["B", 0.8332, 0.1757, 0.8545], ["N", 0.9276, 0.4491, 0.9608], ["O", 0.9872, 0.0672, 0.9643], ["O", 0.6735, 0.8765, 0.6382], ["B", 0.3324, 0.3726, 0.9476], ["La", 0.0707, 0.3396, 0.8188], ["N", 0.3551, 0.1052, 0.9603], ["N", 0.1631, 0.3564, 0.6354], ["B", 0.8976, 0.7494, 0.8073], ["La", 0.8654, 0.4683, 0.6692], ["B", 0.0798, 0.4075, 0.6489], ["O", 0.9753, 0.5661, 0.7934], ["B", 0.4646, 0.9228, 0.9135], ["O", 0.2935, 0.1169, 0.6346], ["O", 0.2184, 0.597, 0.9241], ["O", 0.6198, 0.791, 0.9643], ["B", 0.0078, 0.62, 0.8216], ["O", 0.8015, 0.6322, 0.7923], ["N", 0.8795, 0.656, 0.9618], ["B", 0.0589, 0.3586, 0.7574], ["O", 0.6761, 0.5022, 0.6865], ["B", 0.2732, 0.8564, 0.8983], ["O", 0.954, 0.2709, 0.868], ["O", 0.3699, 0.6628, 0.7237], ["La", 0.0374, 0.4941, 0.8887], ["O", 0.9686, 0.8357, 0.9262], ["B", 0.867, 0.972, 0.7904], ["O", 0.542, 0.9688, 0.8068], ["N", 0.046, 0.3835, 0.6781], ["O", 0.1796, 0.0483, 0.792], ["O", 0.2765, 0.1222, 0.8915], ["La", 0.2998, 0.0485, 0.7357], ["O", 0.8291, 0.3267, 0.9166], ["O", 0.1395, 0.8524, 0.9605], ["N", 0.4327, 0.4766, 0.6389], ["B", 0.0631, 0.6988, 0.7063], ["B", 0.7131, 0.019, 0.8964], ["O", 0.3483, 0.3221, 0.9209], ["O", 0.6776, 0.4964, 0.9037], ["B", 0.0491, 0.4356, 0.7066], ["O", 0.7492, 0.4166, 0.7717], ["O", 0.6979, 0.2664, 0.6965], ["O", 0.8029, 0.9225, 0.7019], ["O", 0.7547, 0.9535, 0.7768], ["B", 0.4081, 0.708, 0.6958], ["La", 0.7055, 0.1707, 0.7805], ["B", 0.8341, 0.5079, 0.9596], ["O", 0.6664, 0.3462, 0.637], ["O", 0.4348, 0.5001, 0.768], ["O", 0.6425, 0.2827, 0.8241], ["O", 0.7806, 0.1797, 0.958], ["B", 0.3285, 0.6866, 0.937], ["B", 0.0147, 0.76, 0.6531], ["O", 0.8098, 0.7008, 0.8774], ["O", 0.4122, 0.8329, 0.6908], ["O", 0.6444, 0.6245, 0.7238], ["O", 0.486, 0.6029, 0.8886], ["La", 0.4679, 0.0376, 0.8439], ["B", 0.8399, 0.5334, 0.7842], ["B", 0.288, 0.3733, 0.649], ["B", 0.9977, 0.7807, 0.9483], ["B", 0.6869, 0.1689, 0.7118], ["O", 0.4476, 0.8643, 0.7619], ["O", 0.2948, 0.8279, 0.8008], ["O", 0.5668, 0.008, 0.6571], ["B", 0.1615, 0.9983, 0.6387], ["O", 0.0431, 0.0148, 0.6389], ["N", 0.4567, 0.6319, 0.6798], ["N", 0.9953, 0.7213, 0.6819], ["O", 0.3743, 0.6716, 0.6347], ["O", 0.4199, 0.047, 0.6889], ["B", 0.2837, 0.9733, 0.9483], ["N", 0.1455, 0.8606, 0.6389], ["O", 0.8226, 0.1822, 0.8262], ["O", 0.504, 0.3698, 0.7205], ["N", 0.6155, 0.04, 0.9171], ["O", 0.7932, 0.1272, 0.6373], ["N", 0.3351, 0.9239, 0.9253], ["B", 0.6587, 0.0672, 0.9459], ["B", 0.4261, 0.8863, 0.7899], ["B", 0.4624, 0.9601, 0.6781], ["O", 0.1474, 0.7936, 0.8866], ["O", 0.69, 0.4081, 0.9627], ["O", 0.4817, 0.1633, 0.7675], ["B", 0.3649, 0.5447, 0.8785], ["O", 0.3014, 0.3752, 0.8081], ["La", 0.3194, 0.4257, 0.7209], ["O", 0.2407, 0.4846, 0.8691], ["La", 0.6267, 0.8239, 0.7386], ["N", 0.0527, 0.3388, 0.7272], ["O", 0.4541, 0.4763, 0.9593], ["B", 0.3116, 0.4448, 0.7831], ["O", 0.1877, 0.1579, 0.722], ["O", 0.4682, 0.7925, 0.9266], ["O", 0.4008, 0.8746, 0.8852], ["O", 0.1187, 0.0679, 0.8352], ["O", 0.8833, 0.6856, 0.6374], ["O", 0.9863, 0.7326, 0.8266], ["N", 0.0445, 0.5615, 0.7135], ["La", 0.5165, 0.3548, 0.7897], ["La", 0.0217, 0.1493, 0.6905], ["B", 0.2389, 0.102, 0.8184], ["N", 0.1967, 0.3018, 0.9605], ["B", 0.8537, 0.3233, 0.9439], ["O", 0.0222, 0.476, 0.6333], ["B", 0.0484, 0.0196, 0.8062], ["O", 0.5624, 0.9698, 0.9658], ["O", 0.9447, 0.3041, 0.7746], ["O", 0.2773, 0.3058, 0.6741], ["B", 0.6575, 0.3358, 0.8506], ["La", 0.5411, 0.2623, 0.9192], ["O", 0.1083, 0.1377, 0.9202], ["N", 0.9138, 0.8826, 0.8039], ["La", 0.2058, 0.6763, 0.757], ["O", 0.3695, 0.164, 0.8266], ["B", 0.4236, 0.6016, 0.6502], ["B", 0.0933, 0.1673, 0.9486], ["La", 0.0263, 0.9195, 0.8791], ["B", 0.6786, 0.0025, 0.6446], ["La", 0.6941, 0.7095, 0.9212], ["B", 0.7399, 0.5581, 0.8782], ["O", 0.6798, 0.078, 0.729], ["O", 0.3674, 0.7182, 0.9662], ["O", 0.5922, 0.2466, 0.8728], ["O", 0.736, 0.4806, 0.8547], ["B", 0.5164, 0.8211, 0.9571], ["La", 0.7365, 0.7373, 0.6739], ["B", 0.2432, 0.1929, 0.9094], ["La", 0.4845, 0.2733, 0.6685], ["O", 0.77, 0.9423, 0.904]]}, "structure_after_r2scan": {"lattice_angstrom": [[9.567, 5.524, 0.0], [-9.567, 5.524, 0.0], [0.0, 0.0, 46.955]], "sites_fractional": [["Ga", 0.0038, 0.4976, 0.5953], ["Ga", 0.1671, 0.8348, 0.5988], ["Ga", 0.0028, 0.0038, 0.5984], ["Ga", 0.1659, 0.3377, 0.5962], ["Ga", 0.3374, 0.6647, 0.5968], ["Ga", 0.3309, 0.1657, 0.5956], ["Ga", 0.4872, 0.4932, 0.5994], ["Ga", 0.6672, 0.8341, 0.5975], ["Ga", 0.501, 0.001, 0.5976], ["Ga", 0.6684, 0.3374, 0.5988], ["Ga", 0.8429, 0.6704, 0.5981], ["Ga", 0.8327, 0.1667, 0.5972], ["N", 0.1706, 0.6699, 0.5846], ["N", 0.3356, 0.9989, 0.584], ["N", 0.1662, 0.1692, 0.5831], ["N", 0.3321, 0.5005, 0.5814], ["N", 0.5032, 0.8372, 0.5836], ["N", 0.499, 0.3334, 0.5844], ["N", 0.6661, 0.6635, 0.5872], ["N", 0.8357, 1.0, 0.5842], ["N", 0.6656, 0.1685, 0.5844], ["N", 0.8369, 0.5021, 0.584], ["N", 0.0019, 0.8376, 0.5831], ["N", 0.9954, 0.3281, 0.5823], ["Ga", 0.1678, 0.6679, 0.5427], ["Ga", 0.3338, 0.9993, 0.5424], ["Ga", 0.166, 0.1669, 0.5422], ["Ga", 0.3333, 0.4999, 0.5414], ["Ga", 0.5004, 0.8342, 0.5423], ["Ga", 0.5, 0.3339, 0.5428], ["Ga", 0.6663, 0.6657, 0.5436], ["Ga", 0.8346, 0.0003, 0.5426], ["Ga", 0.6663, 0.167, 0.5427], ["Ga", 0.8335, 0.5003, 0.5425], ["Ga", 0.0002, 0.8342, 0.5424], ["Ga", 0.9994, 0.3321, 0.5416], ["N", 0.0, 0.5, 0.5286], ["N", 0.1667, 0.8333, 0.5286], ["N", 0.0, 0.0, 0.5286], ["N", 0.1667, 0.3333, 0.5286], ["N", 0.3333, 0.6667, 0.5286], ["N", 0.3333, 0.1667, 0.5286], ["N", 0.5, 0.5, 0.5286], ["N", 0.6667, 0.8333, 0.5286], ["N", 0.5, 0.0, 0.5286], ["N", 0.6667, 0.3333, 0.5286], ["N", 0.8333, 0.6667, 0.5286], ["N", 0.8333, 0.1667, 0.5286], ["Ga", 0.0, 0.5, 0.4869], ["Ga", 0.1667, 0.8333, 0.4869], ["Ga", 0.0, 0.0, 0.4869], ["Ga", 0.1667, 0.3333, 0.4869], ["Ga", 0.3333, 0.6667, 0.4869], ["Ga", 0.3333, 0.1667, 0.4869], ["Ga", 0.5, 0.5, 0.4869], ["Ga", 0.6667, 0.8333, 0.4869], ["Ga", 0.5, 0.0, 0.4869], ["Ga", 0.6667, 0.3333, 0.4869], ["Ga", 0.8333, 0.6667, 0.4869], ["Ga", 0.8333, 0.1667, 0.4869], ["N", 0.1667, 0.6667, 0.4733], ["N", 0.3333, 1.0, 0.4733], ["N", 0.1667, 0.1667, 0.4733], ["N", 0.3333, 0.5, 0.4733], ["N", 0.5, 0.8333, 0.4733], ["N", 0.5, 0.3333, 0.4733], ["N", 0.6667, 0.6667, 0.4733], ["N", 0.8333, 1.0, 0.4733], ["N", 0.6667, 0.1667, 0.4733], ["N", 0.8333, 0.5, 0.4733], ["N", 0.0, 0.8333, 0.4733], ["N", 1.0, 0.3333, 0.4733], ["Ga", 0.1667, 0.6667, 0.4316], ["Ga", 0.3333, 1.0, 0.4316], ["Ga", 0.1667, 0.1667, 0.4316], ["Ga", 0.3333, 0.5, 0.4316], ["Ga", 0.5, 0.8333, 0.4316], ["Ga", 0.5, 0.3333, 0.4316], ["Ga", 0.6667, 0.6667, 0.4316], ["Ga", 0.8333, 1.0, 0.4316], ["Ga", 0.6667, 0.1667, 0.4316], ["Ga", 0.8333, 0.5, 0.4316], ["Ga", 0.0, 0.8333, 0.4316], ["Ga", 1.0, 0.3333, 0.4316], ["N", 0.0, 0.5, 0.418], ["N", 0.1667, 0.8333, 0.418], ["N", 0.0, 0.0, 0.418], ["N", 0.1667, 0.3333, 0.418], ["N", 0.3333, 0.6667, 0.418], ["N", 0.3333, 0.1667, 0.418], ["N", 0.5, 0.5, 0.418], ["N", 0.6667, 0.8333, 0.418], ["N", 0.5, 0.0, 0.418], ["N", 0.6667, 0.3333, 0.418], ["N", 0.8333, 0.6667, 0.418], ["N", 0.8333, 0.1667, 0.418], ["Ga", 0.0, 0.5, 0.3763], ["Ga", 0.1667, 0.8333, 0.3763], ["Ga", 0.0, 0.0, 0.3763], ["Ga", 0.1667, 0.3333, 0.3763], ["Ga", 0.3333, 0.6667, 0.3763], ["Ga", 0.3333, 0.1667, 0.3763], ["Ga", 0.5, 0.5, 0.3763], ["Ga", 0.6667, 0.8333, 0.3763], ["Ga", 0.5, 0.0, 0.3763], ["Ga", 0.6667, 0.3333, 0.3763], ["Ga", 0.8333, 0.6667, 0.3763], ["Ga", 0.8333, 0.1667, 0.3763], ["N", 0.1667, 0.6667, 0.3627], ["N", 0.3333, 1.0, 0.3627], ["N", 0.1667, 0.1667, 0.3627], ["N", 0.3333, 0.5, 0.3627], ["N", 0.5, 0.8333, 0.3627], ["N", 0.5, 0.3333, 0.3627], ["N", 0.6667, 0.6667, 0.3627], ["N", 0.8333, 1.0, 0.3627], ["N", 0.6667, 0.1667, 0.3627], ["N", 0.8333, 0.5, 0.3627], ["N", 0.0, 0.8333, 0.3627], ["N", 1.0, 0.3333, 0.3627], ["H", 0.3333, 1.0, 0.3409], ["H", 0.1667, 0.1667, 0.3409], ["H", 0.3333, 0.5, 0.3409], ["H", 0.5, 0.8333, 0.3409], ["H", 0.6667, 0.6667, 0.3409], ["H", 0.6667, 0.1667, 0.3409], ["H", 0.8333, 0.5, 0.3409], ["H", 0.0, 0.8333, 0.3409], ["H", 1.0, 0.3333, 0.3409], ["Ga", 0.9954, 0.4926, 0.999], ["Ga", 0.1624, 0.8349, 0.0006], ["Ga", 0.0027, 0.012, 0.0002], ["Ga", 0.1731, 0.3292, 0.9985], ["Ga", 0.3324, 0.6685, 0.0035], ["Ga", 0.3358, 0.1581, 0.9966], ["Ga", 0.4952, 0.4975, 0.9982], ["Ga", 0.6657, 0.8288, 0.0024], ["Ga", 0.5031, 0.001, 0.0029], ["Ga", 0.6684, 0.3452, 0.0004], ["Ga", 0.84, 0.6702, 0.0006], ["Ga", 0.831, 0.1685, 0.9999], ["N", 0.1608, 0.6646, 0.0124], ["N", 0.3332, 0.9925, 0.0145], ["N", 0.1749, 0.1661, 0.0142], ["N", 0.332, 0.501, 0.0136], ["N", 0.5013, 0.8334, 0.016], ["N", 0.4959, 0.3316, 0.0125], ["N", 0.6663, 0.661, 0.0129], ["N", 0.8291, 0.0013, 0.0134], ["N", 0.6675, 0.1741, 0.0132], ["N", 0.8364, 0.5027, 0.0157], ["N", 0.0002, 0.8423, 0.0138], ["N", 0.0031, 0.3288, 0.0123], ["Ga", 0.1647, 0.6663, 0.0551], ["Ga", 0.3329, 0.9997, 0.0556], ["Ga", 0.1686, 0.1666, 0.055], ["Ga", 0.3331, 0.499, 0.0552], ["Ga", 0.5004, 0.8336, 0.0567], ["Ga", 0.4986, 0.3325, 0.0544], ["Ga", 0.6663, 0.6645, 0.055], ["Ga", 0.8333, 0.0006, 0.0554], ["Ga", 0.6673, 0.1687, 0.0554], ["Ga", 0.8336, 0.5003, 0.056], ["Ga", 0.9998, 0.8348, 0.0554], ["Ga", 0.0012, 0.333, 0.0546], ["N", 0.0, 0.5, 0.0689], ["N", 0.1667, 0.8333, 0.0689], ["N", 0.0, 0.0, 0.0689], ["N", 0.1667, 0.3333, 0.0689], ["N", 0.3333, 0.6667, 0.0689], ["N", 0.3333, 0.1667, 0.0689], ["N", 0.5, 0.5, 0.0689], ["N", 0.6667, 0.8333, 0.0689], ["N", 0.5, 0.0, 0.0689], ["N", 0.6667, 0.3333, 0.0689], ["N", 0.8333, 0.6667, 0.0689], ["N", 0.8333, 0.1667, 0.0689], ["Ga", 0.0, 0.5, 0.1106], ["Ga", 0.1667, 0.8333, 0.1106], ["Ga", 0.0, 0.0, 0.1106], ["Ga", 0.1667, 0.3333, 0.1106], ["Ga", 0.3333, 0.6667, 0.1106], ["Ga", 0.3333, 0.1667, 0.1106], ["Ga", 0.5, 0.5, 0.1106], ["Ga", 0.6667, 0.8333, 0.1106], ["Ga", 0.5, 0.0, 0.1106], ["Ga", 0.6667, 0.3333, 0.1106], ["Ga", 0.8333, 0.6667, 0.1106], ["Ga", 0.8333, 0.1667, 0.1106], ["N", 0.1667, 0.6667, 0.1243], ["N", 0.3333, 1.0, 0.1243], ["N", 0.1667, 0.1667, 0.1243], ["N", 0.3333, 0.5, 0.1243], ["N", 0.5, 0.8333, 0.1243], ["N", 0.5, 0.3333, 0.1243], ["N", 0.6667, 0.6667, 0.1243], ["N", 0.8333, 1.0, 0.1243], ["N", 0.6667, 0.1667, 0.1243], ["N", 0.8333, 0.5, 0.1243], ["N", 0.0, 0.8333, 0.1243], ["N", 1.0, 0.3333, 0.1243], ["Ga", 0.1667, 0.6667, 0.1659], ["Ga", 0.3333, 1.0, 0.1659], ["Ga", 0.1667, 0.1667, 0.1659], ["Ga", 0.3333, 0.5, 0.1659], ["Ga", 0.5, 0.8333, 0.1659], ["Ga", 0.5, 0.3333, 0.1659], ["Ga", 0.6667, 0.6667, 0.1659], ["Ga", 0.8333, 1.0, 0.1659], ["Ga", 0.6667, 0.1667, 0.1659], ["Ga", 0.8333, 0.5, 0.1659], ["Ga", 0.0, 0.8333, 0.1659], ["Ga", 1.0, 0.3333, 0.1659], ["N", 0.0, 0.5, 0.1796], ["N", 0.1667, 0.8333, 0.1796], ["N", 0.0, 0.0, 0.1796], ["N", 0.1667, 0.3333, 0.1796], ["N", 0.3333, 0.6667, 0.1796], ["N", 0.3333, 0.1667, 0.1796], ["N", 0.5, 0.5, 0.1796], ["N", 0.6667, 0.8333, 0.1796], ["N", 0.5, 0.0, 0.1796], ["N", 0.6667, 0.3333, 0.1796], ["N", 0.8333, 0.6667, 0.1796], ["N", 0.8333, 0.1667, 0.1796], ["Ga", 0.0, 0.5, 0.2212], ["Ga", 0.1667, 0.8333, 0.2212], ["Ga", 0.0, 0.0, 0.2212], ["Ga", 0.1667, 0.3333, 0.2212], ["Ga", 0.3333, 0.6667, 0.2212], ["Ga", 0.3333, 0.1667, 0.2212], ["Ga", 0.5, 0.5, 0.2212], ["Ga", 0.6667, 0.8333, 0.2212], ["Ga", 0.5, 0.0, 0.2212], ["Ga", 0.6667, 0.3333, 0.2212], ["Ga", 0.8333, 0.6667, 0.2212], ["Ga", 0.8333, 0.1667, 0.2212], ["N", 0.1667, 0.6667, 0.2349], ["N", 0.3333, 1.0, 0.2349], ["N", 0.1667, 0.1667, 0.2349], ["N", 0.3333, 0.5, 0.2349], ["N", 0.5, 0.8333, 0.2349], ["N", 0.5, 0.3333, 0.2349], ["N", 0.6667, 0.6667, 0.2349], ["N", 0.8333, 1.0, 0.2349], ["N", 0.6667, 0.1667, 0.2349], ["N", 0.8333, 0.5, 0.2349], ["N", 0.0, 0.8333, 0.2349], ["N", 1.0, 0.3333, 0.2349], ["H", 0.3333, 1.0, 0.2566], ["H", 0.1667, 0.1667, 0.2566], ["H", 0.3333, 0.5, 0.2566], ["H", 0.5, 0.8333, 0.2566], ["H", 0.6667, 0.6667, 0.2566], ["H", 0.6667, 0.1667, 0.2566], ["H", 0.8333, 0.5, 0.2566], ["H", 0.0, 0.8333, 0.2566], ["H", 1.0, 0.3333, 0.2566], ["O", 0.0229, 0.1239, 0.7938], ["O", 0.7401, 0.1072, 0.8692], ["N", 0.2346, 0.4845, 0.7703], ["O", 0.0904, 0.5823, 0.8378], ["B", 0.636, 0.5177, 0.7143], ["O", 0.1668, 0.8309, 0.7243], ["B", 0.8615, 0.1993, 0.8537], ["N", 0.9381, 0.4607, 0.9603], ["O", 0.9952, 0.0645, 0.9632], ["O", 0.6806, 0.8792, 0.6371], ["B", 0.3377, 0.3763, 0.9471], ["La", 0.1133, 0.3588, 0.8185], ["N", 0.3682, 0.1132, 0.9599], ["N", 0.1622, 0.3583, 0.6356], ["B", 0.9295, 0.7741, 0.8095], ["La", 0.8714, 0.4771, 0.6706], ["B", 0.0746, 0.404, 0.6493], ["O", 0.0167, 0.6058, 0.7919], ["B", 0.4789, 0.9387, 0.9129], ["O", 0.2943, 0.1269, 0.6345], ["O", 0.2342, 0.6096, 0.922], ["O", 0.6313, 0.8008, 0.9633], ["B", 0.0499, 0.6507, 0.8206], ["O", 0.8324, 0.6563, 0.7946], ["N", 0.8902, 0.6669, 0.9615], ["B", 0.096, 0.3902, 0.758], ["O", 0.6834, 0.5102, 0.6873], ["B", 0.2902, 0.8703, 0.8971], ["O", 0.9808, 0.2963, 0.8675], ["O", 0.405, 0.7045, 0.7213], ["La", 0.0558, 0.5138, 0.8859], ["O", 0.9823, 0.8375, 0.9235], ["B", 0.8969, 0.9939, 0.792], ["O", 0.5746, 0.9992, 0.8071], ["N", 0.039, 0.3823, 0.6786], ["O", 0.211, 0.0695, 0.7914], ["O", 0.292, 0.1314, 0.8906], ["La", 0.3215, 0.0726, 0.7388], ["O", 0.8422, 0.3392, 0.916], ["O", 0.1485, 0.8634, 0.96], ["N", 0.4328, 0.4707, 0.6385], ["B", 0.0871, 0.7206, 0.7049], ["B", 0.7298, 0.0468, 0.8953], ["O", 0.3567, 0.3292, 0.9204], ["O", 0.7051, 0.5227, 0.9035], ["B", 0.068, 0.4536, 0.7061], ["O", 0.7928, 0.4521, 0.7699], ["O", 0.6972, 0.266, 0.6963], ["O", 0.8206, 0.9376, 0.7034], ["O", 0.7831, 0.9726, 0.7789], ["B", 0.4375, 0.731, 0.6926], ["La", 0.7443, 0.2008, 0.7811], ["B", 0.845, 0.5196, 0.959], ["O", 0.669, 0.3548, 0.637], ["O", 0.485, 0.5682, 0.7688], ["O", 0.6846, 0.3171, 0.8239], ["O", 0.7924, 0.1904, 0.9577], ["B", 0.3423, 0.6987, 0.9355], ["B", 0.0233, 0.7668, 0.6525], ["O", 0.8305, 0.7205, 0.8745], ["O", 0.4397, 0.8483, 0.6821], ["O", 0.6807, 0.6488, 0.7245], ["O", 0.5101, 0.6205, 0.8866], ["La", 0.4864, 0.0613, 0.8423], ["B", 0.8781, 0.5656, 0.7842], ["B", 0.2862, 0.3761, 0.6497], ["B", 0.0078, 0.7894, 0.9472], ["B", 0.702, 0.1807, 0.7132], ["O", 0.4701, 0.8811, 0.7638], ["O", 0.327, 0.8712, 0.8028], ["O", 0.5413, 0.997, 0.6407], ["B", 0.1652, 0.0044, 0.6385], ["O", 0.0433, 0.0149, 0.6383], ["N", 0.4741, 0.6387, 0.6788], ["N", 0.0062, 0.733, 0.6816], ["O", 0.3841, 0.6705, 0.6339], ["O", 0.4293, 0.0553, 0.6797], ["B", 0.2954, 0.9815, 0.9477], ["N", 0.1521, 0.8676, 0.638], ["O", 0.8603, 0.1964, 0.8254], ["O", 0.5287, 0.396, 0.7256], ["N", 0.6278, 0.0564, 0.9168], ["O", 0.7911, 0.1284, 0.6361], ["N", 0.3452, 0.9299, 0.9249], ["B", 0.6696, 0.0798, 0.9456], ["B", 0.4549, 0.915, 0.7912], ["B", 0.4602, 0.9644, 0.6684], ["O", 0.1671, 0.808, 0.8843], ["O", 0.7001, 0.4183, 0.9623], ["O", 0.5186, 0.1941, 0.7669], ["B", 0.3891, 0.5617, 0.8764], ["O", 0.3479, 0.4092, 0.8052], ["La", 0.3487, 0.4591, 0.7212], ["O", 0.2659, 0.5022, 0.8666], ["La", 0.6469, 0.8326, 0.7426], ["N", 0.0844, 0.3688, 0.7279], ["O", 0.4579, 0.4798, 0.9592], ["B", 0.3585, 0.4921, 0.7824], ["O", 0.2174, 0.1824, 0.7248], ["O", 0.483, 0.8052, 0.9256], ["O", 0.4201, 0.8965, 0.8843], ["O", 0.1567, 0.106, 0.8341], ["O", 0.8907, 0.687, 0.6372], ["O", 0.023, 0.759, 0.8277], ["N", 0.0763, 0.5868, 0.7117], ["La", 0.5588, 0.3951, 0.7856], ["La", 0.0328, 0.1641, 0.6963], ["B", 0.2753, 0.1371, 0.8167], ["N", 0.2006, 0.3035, 0.9596], ["B", 0.8671, 0.336, 0.9431], ["O", 0.0161, 0.4715, 0.6335], ["B", 0.0817, 0.0449, 0.8061], ["O", 0.5725, 0.9797, 0.9651], ["O", 0.986, 0.3376, 0.7762], ["O", 0.2801, 0.3207, 0.676], ["B", 0.6963, 0.362, 0.8509], ["La", 0.5616, 0.2861, 0.9177], ["O", 0.12, 0.1387, 0.9195], ["N", 0.9458, 0.9078, 0.8067], ["La", 0.2324, 0.7029, 0.7553], ["O", 0.4069, 0.2036, 0.8239], ["B", 0.4341, 0.6018, 0.6497], ["B", 0.1014, 0.167, 0.9478], ["La", 0.0493, 0.9318, 0.8753], ["B", 0.6771, 0.0015, 0.6396], ["La", 0.7139, 0.7376, 0.9179], ["B", 0.7762, 0.5805, 0.8786], ["O", 0.7118, 0.1004, 0.7308], ["O", 0.3781, 0.7273, 0.965], ["O", 0.6081, 0.2751, 0.8716], ["O", 0.7985, 0.5009, 0.8584], ["B", 0.5281, 0.8317, 0.9561], ["La", 0.7611, 0.7569, 0.6753], ["B", 0.2557, 0.1984, 0.909], ["La", 0.4887, 0.2869, 0.6684], ["O", 0.7847, 0.9668, 0.9019]]}, "definitions": "The barrier for holes is the channel's valence edge less the insulator's, and that for electrons is the insulator's conduction edge less the channel's. By our own rule, the glass's valence edge passes over one filled level for every 20 anions, which in oxides usually puts it 0.2 to 0.7 eV under the highest, and with nitrogen can put it further. Its conduction edge passes over up to as many empty levels that are spread over fewer than ten atoms.", "notes_on_the_results": {"known_limit": "Against 12 measured cases on GaN and SiC, ten of this method's conduction edges were within about 0.8 eV, as often high as low. MgO's was about 3 eV too low, and that of an oxide of Al and Ti 1.5 eV too high. So a change in the barrier for electrons between insulators was no better than predicting none. "}, "run_times": ["r²SCAN and HSE06 on the channel's crystal (4 atoms): 11 s on 16 vCPUs (Intel Xeon).", "melt, quench and vibrations of the glass with PET-MAD, 6 runs (118 atoms): 1,949 to 2,752 s each on 4 vCPUs (AMD EPYC).", "r²SCAN relaxation of the glass in the DFT code, 6 runs (118 atoms): 294 to 1,319 s each on 16 vCPUs (AMD EPYC, Intel Xeon).", "levels of the glass in the DFT code, once with HSE06 and twice with dielectric-dependent PBE0, 6 runs (118 atoms): 218 to 695 s each on 16 vCPUs (AMD EPYC, Intel Xeon).", "melt and quench of the insulator on the channel with PET-MAD, 10 runs (304 atoms): 1,348 to 1,981 s each on 16 vCPUs (AMD EPYC).", "r²SCAN relaxation of the stack in the DFT code, 10 runs (394 atoms): 494 to 1,292 s each on 16 vCPUs (AMD EPYC, Intel Xeon)."]}